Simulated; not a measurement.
{"series": "added X (9.4 per nm², or 3/2 for each (1×1) cell of the unreconstructed face), on bare Ge(100), with buckled dimers (p(2×2))", "what_changes": "the halogen X", "about": "These values are gathered from the members' own records, and the series may have further members that aren't given here. A pair of members is compared in the methods that have both. The methods disagree on it if two put it in opposite orders, each by more than any stated margin, and it's otherwise too close to tell if one is within that margin. Signs are counted likewise. A percentage is null where the mean size is within the margin. Agreement between methods doesn't show that they're right.", "quantities": [{"quantity": "the mean energy of 1/2 X₂(g) → X(surface), in eV", "methods_and_checks": ["r²SCAN+rVV10, on the lowest structures that a search on learned potentials and DFT's relaxations found. A mean or a change counts from the starting surface. RPBE, rev-vdW-DF2 and HSE06 are single points on the r²SCAN+rVV10 structures and lattice, and of those only rev-vdW-DF2 has dispersion. The cell keeps the untreated lattice, so a modified layer can be strained. Energies have no zero-point, thermal or spin–orbit terms, and none is a barrier. Against measurements, r²SCAN+rVV10 overbound atoms on metals by a mean 12% of their bonds (28% for halogens), where RPBE erred by 5%, and its shifts of levels were off by 38%. Both missed our marks. No binding energy was checked on a semiconductor."], "members": [{"member": "F", "note": "Back bonds broken in the cell: 2. Added atoms that lie beneath a neighbour: 0.", "r²SCAN+rVV10": -3.66, "RPBE": -3.13, "rev-vdW-DF2": -3.37, "HSE06": -3.5}, {"member": "Cl", "note": "Back bonds broken in the cell: 6. Added atoms that lie beneath a neighbour: 0. Atoms other than H, N, O, S and halogens that lie over 1.2 Å from the starting places that they best match: 3 Ge (up to 5.6 Å; 1 lifted by over 1.5 Å, and at most 2.0). New bonds among the surface's own atoms: 4 Ge–Ge.", "r²SCAN+rVV10": -1.92, "RPBE": -1.38, "rev-vdW-DF2": -1.69, "HSE06": -1.67}, {"member": "Br", "note": "Back bonds broken in the cell: 5. Added atoms that lie beneath a neighbour: 0. Atoms other than H, N, O, S and halogens that lie over 1.2 Å from the starting places that they best match: 2 Ge (up to 6.3 Å; 1 lifted by over 1.5 Å, and at most 3.7). New bonds among the surface's own atoms: 3 Ge–Ge.", "r²SCAN+rVV10": -1.6, "RPBE": -1.06, "rev-vdW-DF2": -1.4, "HSE06": -1.35}, {"member": "I", "note": "Back bonds broken in the cell: 8. Added atoms that lie beneath a neighbour: 0. Atoms other than H, N, O, S and halogens that lie over 1.2 Å from the starting places that they best match: 5 Ge (up to 5.3 Å; 4 lifted by over 1.5 Å, and at most 3.6). New bonds among the surface's own atoms: 5 Ge–Ge.", "r²SCAN+rVV10": -1.15, "RPBE": -0.65, "rev-vdW-DF2": -1.05, "HSE06": -0.89}], "agreement": {"margin": 0.03, "all methods": {"on_each_member's_sign": {"agree": 4, "disagree": 0}, "on_each_pair's_order": {"agree": 6, "disagree": 0}}, "RPBE against r²SCAN+rVV10": {"on_each_member's_sign": {"agree": 4, "disagree": 0}, "on_each_pair's_order": {"agree": 6, "disagree": 0}, "mean_difference": 0.528, "mean_absolute_difference_as_percent_of_the_mean_size": 25.3, "mean_absolute_difference_in_changes_between_members_as_percent_of_their_mean_size": 1.7}, "rev-vdW-DF2 against r²SCAN+rVV10": {"on_each_member's_sign": {"agree": 4, "disagree": 0}, "on_each_pair's_order": {"agree": 6, "disagree": 0}, "mean_difference": 0.205, "mean_absolute_difference_as_percent_of_the_mean_size": 9.8, "mean_absolute_difference_in_changes_between_members_as_percent_of_their_mean_size": 7.6}, "HSE06 against r²SCAN+rVV10": {"on_each_member's_sign": {"agree": 4, "disagree": 0}, "on_each_pair's_order": {"agree": 6, "disagree": 0}, "mean_difference": 0.23, "mean_absolute_difference_as_percent_of_the_mean_size": 11.0, "mean_absolute_difference_in_changes_between_members_as_percent_of_their_mean_size": 3.8}}}, {"quantity": "the rise of the vacuum level over the slab's inside, in eV", "methods_and_checks": ["r²SCAN+rVV10, on the lowest structures that a search on learned potentials and DFT's relaxations found. A mean or a change counts from the starting surface. RPBE, rev-vdW-DF2 and HSE06 are single points on the r²SCAN+rVV10 structures and lattice, and of those only rev-vdW-DF2 has dispersion. The cell keeps the untreated lattice, so a modified layer can be strained. Energies have no zero-point, thermal or spin–orbit terms, and none is a barrier. Against measurements, r²SCAN+rVV10 overbound atoms on metals by a mean 12% of their bonds (28% for halogens), where RPBE erred by 5%, and its shifts of levels were off by 38%. Both missed our marks. No binding energy was checked on a semiconductor. A rebuilt layer's shift of levels depends on the structure that its search ended in, which all the methods share. In 76 such layers a second search moved it by a mean 22% (0.24 eV) in r²SCAN+rVV10, and by up to 2 eV, with a change of sign. It moved 78 plain overlayers' shifts by a mean 4%, and seven of those by 0.05 to 0.5 eV."], "members": [{"member": "F", "r²SCAN+rVV10": 2.32, "RPBE": 2.3, "rev-vdW-DF2": 2.38, "HSE06": 2.52}, {"member": "Cl", "r²SCAN+rVV10": 1.46, "RPBE": 1.49, "rev-vdW-DF2": 1.51, "HSE06": 1.6}, {"member": "Br", "r²SCAN+rVV10": 1.21, "RPBE": 1.22, "rev-vdW-DF2": 1.24, "HSE06": 1.33}, {"member": "I", "r²SCAN+rVV10": 1.0, "RPBE": 1.02, "rev-vdW-DF2": 1.02, "HSE06": 1.15}], "agreement": {"margin": 0.03, "all methods": {"on_each_member's_sign": {"agree": 4, "disagree": 0}, "on_each_pair's_order": {"agree": 6, "disagree": 0}}, "RPBE against r²SCAN+rVV10": {"on_each_member's_sign": {"agree": 4, "disagree": 0}, "on_each_pair's_order": {"agree": 6, "disagree": 0}, "mean_difference": 0.01, "mean_absolute_difference_as_percent_of_the_mean_size": 1.3, "mean_absolute_difference_in_changes_between_members_as_percent_of_their_mean_size": 3.8}, "rev-vdW-DF2 against r²SCAN+rVV10": {"on_each_member's_sign": {"agree": 4, "disagree": 0}, "on_each_pair's_order": {"agree": 6, "disagree": 0}, "mean_difference": 0.04, "mean_absolute_difference_as_percent_of_the_mean_size": 2.7, "mean_absolute_difference_in_changes_between_members_as_percent_of_their_mean_size": 3.3}, "HSE06 against r²SCAN+rVV10": {"on_each_member's_sign": {"agree": 4, "disagree": 0}, "on_each_pair's_order": {"agree": 6, "disagree": 0}, "mean_difference": 0.153, "mean_absolute_difference_as_percent_of_the_mean_size": 10.2, "mean_absolute_difference_in_changes_between_members_as_percent_of_their_mean_size": 5.9}}}, {"quantity": "the energy to take off GeX₂(g), in eV", "methods_and_checks": ["r²SCAN+rVV10. Each value is one local removal from the lowest structure that a search found, with ligands from within 5 Å. What stays behind was only relaxed, so a value is an upper bound, and can jump by several eV between members with the atom that was within reach and how well its hole heals. All the methods share those structures, so their agreement doesn't make such a jump a trend in etching. None has been checked against a measurement. RPBE, rev-vdW-DF2 and HSE06 are single points on the r²SCAN+rVV10 structures and lattice, and of those only rev-vdW-DF2 has dispersion. The cell keeps the untreated lattice, so a modified layer can be strained. Energies have no zero-point, thermal or spin–orbit terms, and none is a barrier."], "members": [{"member": "F", "note": "Bonds cut: 2 Ge–Ge and 2 Ge–F. It had 2 of its 2 ligands already.", "r²SCAN+rVV10": 2.28, "RPBE": 0.34, "rev-vdW-DF2": 1.27, "HSE06": 1.76}, {"member": "Cl", "note": "Bonds cut: 2 Ge–Ge. It had 2 of its 2 ligands already.", "r²SCAN+rVV10": 1.05, "RPBE": -0.66, "rev-vdW-DF2": 0.61, "HSE06": 0.32}, {"member": "Br", "note": "Bonds cut: 1 Ge–Ge and 1 Ge–Br. It had 2 of its 2 ligands already.", "r²SCAN+rVV10": 0.94, "RPBE": -0.12, "rev-vdW-DF2": 0.66, "HSE06": 0.41}, {"member": "I", "note": "Bonds cut: 1 Ge–Ge and 1 Ge–I. It had 2 of its 2 ligands already.", "r²SCAN+rVV10": 1.41, "RPBE": 0.13, "rev-vdW-DF2": 1.14, "HSE06": 0.83}], "agreement": {"margin": 0.03, "all methods": {"on_each_member's_sign": {"agree": 2, "disagree": 2}, "on_each_pair's_order": {"agree": 5, "disagree": 1}}, "RPBE against r²SCAN+rVV10": {"on_each_member's_sign": {"agree": 2, "disagree": 2}, "on_each_pair's_order": {"agree": 5, "disagree": 1}, "mean_difference": -1.5, "mean_absolute_difference_as_percent_of_the_mean_size": 105.5, "mean_absolute_difference_in_changes_between_members_as_percent_of_their_mean_size": 70.1}, "rev-vdW-DF2 against r²SCAN+rVV10": {"on_each_member's_sign": {"agree": 4, "disagree": 0}, "on_each_pair's_order": {"agree": 5, "disagree": 1}, "mean_difference": -0.5, "mean_absolute_difference_as_percent_of_the_mean_size": 35.2, "mean_absolute_difference_in_changes_between_members_as_percent_of_their_mean_size": 54.3}, "HSE06 against r²SCAN+rVV10": {"on_each_member's_sign": {"agree": 4, "disagree": 0}, "on_each_pair's_order": {"agree": 5, "disagree": 1}, "mean_difference": -0.59, "mean_absolute_difference_as_percent_of_the_mean_size": 41.5, "mean_absolute_difference_in_changes_between_members_as_percent_of_their_mean_size": 15.5}}}, {"quantity": "the energy to take off GeX₄(g), in eV", "methods_and_checks": ["r²SCAN+rVV10. Each value is one local removal from the lowest structure that a search found, with ligands from within 5 Å. What stays behind was only relaxed, so a value is an upper bound, and can jump by several eV between members with the atom that was within reach and how well its hole heals. All the methods share those structures, so their agreement doesn't make such a jump a trend in etching. None has been checked against a measurement. RPBE, rev-vdW-DF2 and HSE06 are single points on the r²SCAN+rVV10 structures and lattice, and of those only rev-vdW-DF2 has dispersion. The cell keeps the untreated lattice, so a modified layer can be strained. Energies have no zero-point, thermal or spin–orbit terms, and none is a barrier."], "members": [{"member": "F", "note": "Bonds cut: 3 Ge–F and 2 Ge–Ge. It had 3 of its 4 ligands, and took 1 from other atoms.", "r²SCAN+rVV10": 2.44, "RPBE": 0.46, "rev-vdW-DF2": 1.61, "HSE06": 1.71}, {"member": "Cl", "note": "Bonds cut: 2 Ge–Ge and 2 Ge–Cl. It had 2 of its 4 ligands, and took 2 from other atoms. With the rest in its lowest known form it would be 0.80 eV in r²SCAN+rVV10.", "r²SCAN+rVV10": 1.49, "RPBE": -0.49, "rev-vdW-DF2": 1.12, "HSE06": 0.54}, {"member": "Br", "note": "Bonds cut: 1 Ge–Ge and 1 Ge–Br. It had 3 of its 4 ligands, and took 1 from other atoms. With the rest in its lowest known form it would be 0.55 eV in r²SCAN+rVV10.", "r²SCAN+rVV10": 1.86, "RPBE": -0.07, "rev-vdW-DF2": 1.42, "HSE06": 0.94}, {"member": "I", "note": "Bonds cut: 1 Ge–Ge and 4 Ge–I. It had 2 of its 4 ligands, but by the net change it left 1 of those behind, and took 3 from other atoms. With the rest in its lowest known form it would be 0.01 eV in r²SCAN+rVV10.", "r²SCAN+rVV10": 1.39, "RPBE": -0.46, "rev-vdW-DF2": 1.31, "HSE06": 0.41}], "agreement": {"margin": 0.03, "all methods": {"on_each_member's_sign": {"agree": 1, "disagree": 3}, "on_each_pair's_order": {"agree": 5, "disagree": 1}}, "RPBE against r²SCAN+rVV10": {"on_each_member's_sign": {"agree": 1, "disagree": 3}, "on_each_pair's_order": {"agree": 5, "disagree": 0, "too_close_to_tell": 1}, "mean_difference": -1.94, "mean_absolute_difference_as_percent_of_the_mean_size": 107.8, "mean_absolute_difference_in_changes_between_members_as_percent_of_their_mean_size": 12.5}, "rev-vdW-DF2 against r²SCAN+rVV10": {"on_each_member's_sign": {"agree": 4, "disagree": 0}, "on_each_pair's_order": {"agree": 5, "disagree": 1}, "mean_difference": -0.43, "mean_absolute_difference_as_percent_of_the_mean_size": 24.0, "mean_absolute_difference_in_changes_between_members_as_percent_of_their_mean_size": 65.9}, "HSE06 against r²SCAN+rVV10": {"on_each_member's_sign": {"agree": 4, "disagree": 0}, "on_each_pair's_order": {"agree": 6, "disagree": 0}, "mean_difference": -0.895, "mean_absolute_difference_as_percent_of_the_mean_size": 49.9, "mean_absolute_difference_in_changes_between_members_as_percent_of_their_mean_size": 22.2}}}]}